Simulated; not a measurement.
{"formula": "C10H8N2O7P2Sn3", "space_group": "P-1", "property": "relaxed structure and formation energy", "method": {"name": "r²SCAN+rVV10", "program": "dft", "known_error": "On molecular and organic crystals with hydrogen in our tests, none with a Hubbard U, it put 14 formation energies 0.1 eV per atom below their measured enthalpies, and made volumes 5% too small, on average. Its competing phases and elements may have used any of our builds. Put on one zero, their energies agreed within 0.13 meV per atom in nine of ten, but about one magnetic run in fifty ended in another state."}, "notes": ["The values with spin–orbit coupling rest on a further run, with no atom moved. All the others leave it out.", "The hull is built from a list of measured and predicted phases of these elements, in the same method. Most of those were relaxed by a learned potential and then loosely by DFT, which in a few left the potential's cell as it was.", "The formation energy leaves out zero-point energy, which matters with so much hydrogen.", "An organic compound can lie far above the hull and still keep, since its bonds change only over high barriers.", "The groups are judged by their atoms' distances, and leave out bonds to metals.", "A label such as N1 counts that element's sites, in the structure's order.", "Our list of phases has no other structure of this formula, so none was compared.", "The gap in r²SCAN+rVV10 is typically 20 to 30% too narrow, by our tests."], "values": {"formation_energy_eV_per_atom": -0.68, "energy_above_hull_meV_per_atom": 174, "cohesive_energy_eV_per_atom": 5.14, "band_gap_eV": 2.01, "gap_is_direct": false, "least_direct_gap_eV": 2.16, "density_g_per_cm3": 2.91, "volume_Å3_per_atom": 12.24, "magnetic_order": "none", "formation_energy_with_spin_orbit_eV_per_atom": -0.678, "band_gap_with_spin_orbit_eV": 2.01, "least_direct_gap_with_spin_orbit_eV": 2.16, "covalent_groups_of_non_metals_per_formula_unit": {"C5H4NO3P": 2}, "dimensions_of_bonding": 3, "is_polar": false, "nearest_neighbours_Å": {"H–C": 1.08, "N–C": 1.33, "C–C": 1.39, "P–O": 1.52, "Sn–O": 2.09}, "neighbours": {"N1 and N2": "2 C at 1.33 to 1.34 Å (118 to 119° apart) and 1 Sn at 2.54 to 2.62 Å", "H1, H2, H3, H4, H5, H6, H7 and H8": "1 C at 1.08 to 1.09 Å", "Sn1 and Sn2": "3 O at 2.09 to 2.27 Å and 1 N at 2.54 to 2.62 Å [SnO₃N, all to one side, with angles of 76 to 157°]", "Sn3": "3 O (1 at 2.09, 1 at 2.11 and 1 at 2.15 Å) [SnO₃ trigonal pyramid]", "C1, C5, C9 and C10": "1 H at 1.08 Å and 2 C at 1.39 to 1.40 Å (C–C–C 119°)", "C2, C3, C4 and C7": "1 H at 1.09 Å, 1 N at 1.33 to 1.34 Å and 1 C at 1.39 Å (N–C–C 122 to 123°)", "C6 and C8": "2 C at 1.39 to 1.40 Å (118° apart) and 1 P at 1.81 Å", "P1 and P2": "3 O at 1.52 to 1.54 Å and 1 C at 1.81 Å", "O1, O2, O3, O5, O6 and O7": "1 P at 1.52 to 1.54 Å and 1 Sn at 2.11 to 2.27 Å (P–O–Sn 127 to 137°)", "O4": "3 Sn at 2.09 Å"}, "shortest_distances_of_other_pairs_Å": {"Sn–Sn": 3.45}, "lowest_mixture_of_other_formulas": [{"formula": "(NH4)4P2O7", "space_group": "C2/c", "share_of_atoms": 0.416, "formation_energy_eV_per_atom": -1.087, "structure_is_from": "the Materials Project"}, {"formula": "C", "share_of_atoms": 0.306}, {"formula": "Sn3(PO4)2", "space_group": "P2_1/c", "share_of_atoms": 0.159, "formation_energy_eV_per_atom": -2.028, "structure_is_from": "the Materials Project"}, {"formula": "SnH3CPO3", "space_group": "P2_1/c", "share_of_atoms": 0.061, "formation_energy_eV_per_atom": -1.217}, {"formula": "Sn", "share_of_atoms": 0.049}, {"formula": "SnP2N4", "space_group": "Cmm2", "share_of_atoms": 0.009, "formation_energy_eV_per_atom": -0.515, "structure_is_from": "OQMD"}], "energy_above_that_mixture_meV_per_atom": 174}, "structure": {"cell": {"a": 6.977, "b": 9.885, "c": 12.613, "alpha": 104.8, "beta": 90.34, "gamma": 110.47}, "sites": [["N", "2i", 0.0273, 0.2929, 0.3637], ["N", "2i", 0.2233, 0.2874, 0.9054], ["H", "2i", 0.0587, 0.3964, 0.6466], ["H", "2i", 0.1318, 0.2989, 0.0616], ["H", "2i", 0.2036, 0.5738, 0.1115], ["H", "2i", 0.2373, 0.6715, 0.6691], ["H", "2i", 0.3056, 0.2761, 0.3979], ["H", "2i", 0.3249, 0.2977, 0.7532], ["H", "2i", 0.402, 0.5719, 0.7896], ["H", "2i", 0.5102, 0.5469, 0.4154], ["Sn", "2i", 0.1427, 0.9768, 0.6109], ["Sn", "2i", 0.1482, 0.0121, 0.8904], ["Sn", "2i", 0.3984, 0.0149, 0.2445], ["C", "2i", 0.028, 0.5345, 0.3629], ["C", "2i", 0.0718, 0.6178, 0.6493], ["C", "2i", 0.1912, 0.3633, 1.0032], ["C", "2i", 0.2315, 0.3524, 0.3866], ["C", "2i", 0.2313, 0.5163, 0.031], ["C", "2i", 0.2412, 0.5974, 0.3879], ["C", "2i", 0.2961, 0.3622, 0.8308], ["C", "2i", 0.3076, 0.5952, 0.954], ["C", "2i", 0.3444, 0.5027, 0.3975], ["C", "2i", 0.3395, 0.5151, 0.8517], ["P", "2i", 0.3645, 0.7953, 0.9855], ["P", "2i", 0.3777, 0.7979, 0.4175], ["O", "2i", 0.2506, 0.8183, 0.8925], ["O", "2i", 0.2828, 0.8484, 0.3328], ["O", "2i", 0.2886, 0.8368, 0.0983], ["O", "2i", 0.3234, 0.0212, 0.7571], ["O", "2i", 0.334, 0.8622, 0.5355], ["O", "2i", 0.4022, 0.1285, 0.014], ["O", "2i", 0.3951, 0.1778, 0.5856]], "relaxed_in": "r²SCAN+rVV10", "before_relaxation": {"source": "a measured one from the Crystallography Open Database", "space_group": "P-1", "cell": {"a": 7.241, "b": 9.952, "c": 12.604, "alpha": 104.51, "beta": 90.33, "gamma": 110.9}, "sites": [["N", "2i", 0.0247, 0.2914, 0.3598], ["N", "2i", 0.2242, 0.2854, 0.9007], ["H", "2i", 0.034, 0.4023, 0.6499], ["H", "2i", 0.1219, 0.3055, 0.0476], ["H", "2i", 0.1999, 0.5605, 0.0967], ["H", "2i", 0.2049, 0.6571, 0.6753], ["H", "2i", 0.291, 0.2884, 0.3933], ["H", "2i", 0.3377, 0.317, 0.7619], ["H", "2i", 0.4079, 0.5717, 0.8004], ["H", "2i", 0.4742, 0.5391, 0.4167], ["Sn", "2i", 0.1602, 0.9813, 0.6105], ["Sn", "2i", 0.1606, 0.0062, 0.8895], ["Sn", "2i", 0.4013, 0.0138, 0.2448], ["C", "2i", 0.0361, 0.5363, 0.3597], ["C", "2i", 0.0656, 0.6164, 0.6545], ["C", "2i", 0.1837, 0.3605, 0.9974], ["C", "2i", 0.2235, 0.3519, 0.3849], ["C", "2i", 0.2275, 0.5125, 0.0268], ["C", "2i", 0.2402, 0.5978, 0.3879], ["C", "2i", 0.3076, 0.3667, 0.8303], ["C", "2i", 0.3122, 0.5948, 0.9534], ["C", "2i", 0.3341, 0.5018, 0.3992], ["C", "2i", 0.3515, 0.5194, 0.8531], ["P", "2i", 0.371, 0.7951, 0.9873], ["P", "2i", 0.3758, 0.7976, 0.4189], ["O", "2i", 0.2626, 0.8189, 0.8942], ["O", "2i", 0.2876, 0.8521, 0.3361], ["O", "2i", 0.296, 0.8353, 0.1003], ["O", "2i", 0.3296, 0.0198, 0.7566], ["O", "2i", 0.3349, 0.8592, 0.5365], ["O", "2i", 0.4039, 0.1312, 0.0122], ["O", "2i", 0.4054, 0.1788, 0.5853]]}}, "measured": ["Measured at 110 K: a = 7.241 Å, b = 9.952 Å, c = 12.604 Å, α = 104.51°, β = 90.33° and γ = 110.90° (Perry et al., Journal of Solid State Chemistry, 2010; COD 1563617). The relaxed volume is 4.1% smaller. In the measured cell, the relaxed fractional coordinates put every atom but H within 0.13 Å of its measured place, and every H within 0.26 Å. A measured place of H is often rough, above all where it was found with X-rays, which hardly see H and put it too near the atom that it is bonded to."], "notes_on_the_results": {"notes": ["DFT reaches this structure both by itself and after a learned potential has taken the relaxation's first steps. No distortion of lower symmetry was looked for, except any that an order of spins or orbitals brings, so the crystal may be unstable against one.", "Through their 1 N and 3 O, Sn1 and Sn2 each share corners with 2 Sn (Sn–O–Sn 112 to 122°) and 2 P. Through its 3 O, Sn3 shares corners with 2 Sn (Sn–O–Sn 121 to 122°) and 2 P. Through its 3 O, each P shares corners with 3 Sn. That count leaves out C.", "The formation energy is relative to N₂ molecules, H₂ molecules, grey Sn, graphite, black P (measured enthalpies usually start from red P or else from white P, which lies higher) and O₂ molecules.", "No moments survive from a start with parallel spins.", "The band gap is indirect, from the zone-boundary point k = (0, 0.5, 0) to the zone-boundary point k = (0.5, −0.5, 0). The least direct gap lies at Γ. Here k is in the reciprocal axes of the conventional cell."]}, "run_times": {"relaxation_and_ground_state": ["The learned potential PET-MAD, first guess at the structure, which DFT may not use (64 atoms): 63 s on 4 vCPUs (AMD EPYC).", "r²SCAN+rVV10 single point, 3 runs (64 atoms): from 10 s (12 k-points) to 22 s (18 k-points, spin-polarised) on 16 vCPUs (AMD EPYC), summing to 53 s.", "r²SCAN+rVV10 relaxation, 4 runs (64 atoms): from 29 s (8 k-points, 10 steps) to 51 s (18 k-points, 13 steps) on 16 vCPUs, summing to 2.6 min.", "r²SCAN+rVV10 single point with band energies, 3 runs (64 atoms, 18 k-points): from 22 s (bands at 15 k-points) to 48 s (bands at 60 k-points) on 16 vCPUs (AMD EPYC), summing to 1.9 min.", "r²SCAN+rVV10+SOC single point with band energies (64 atoms, 12 k-points, bands at 12 k-points): 41 s on 16 vCPUs (AMD EPYC).", "Together these used 1.7 vCPU-hours."]}}